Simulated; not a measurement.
{"formula": "Ca3NpN4", "space_group": "I4/mmm", "property": "band gap", "method": {"name": "HSE06, without phonons or spin–orbit coupling", "program": "dft", "known_error": "We have no test on such magnets, and in our tests on four magnetic dioxides of actinides HSE06 missed the measured gap by 0.3 eV on average."}, "notes": ["Whether the gap is direct is judged in the zone of the magnetic cell, which is twice as large as the crystal's primitive cell and folds its bands.", "Spin–orbit coupling, which is left out, splits a partly filled f shell, and may change this gap markedly.", "The remaining notes are on the crystal's structure and ground state.", "A partly filled 5f shell has several states in r²SCAN, and a calculation can end in one that is up to 0.1 eV per atom above the lowest, with another gap and another ranking of the magnetic orders. An order of the 5f electrons can distort a crystal far more here than it really does: in our tests it strained a cubic one by 3.5%.", "The ground state's moments on neptunium are the spins alone, without the orbital moments that spin–orbit coupling brings. The real moments on neptunium, and their order, may be quite different, or they may vanish.", "r²SCAN puts the filled 5f levels of neptunium too high and the empty ones too low, so the real gap may be much wider than r²SCAN's.", "r²SCAN can choose the wrong magnetic order, or give one to a crystal that really has none."], "structure": {"cell": {"a": 4.859, "c": 9.856}, "sites": [["Ca", "2a", 0, 0, 0], ["Ca", "4d", 0, 0.5, 0.25], ["Np", "2b", 0, 0, 0.5], ["N", "4c", 0, 0.5, 0], ["N", "4e", 0, 0, 0.3]], "relaxed_in": "r²SCAN", "starting_structure": "a calculated one, made by putting other elements into a structure from the Materials Project or the Crystallography Open Database and relaxing it with the learned potential PET-OMat"}, "values": {"band_gap_eV": 2.68, "gap_type": "indirect", "least_direct_gap_eV": 2.72, "band_gap_with_spin_orbit_eV": null}, "ground_state": {"method": "r²SCAN", "program": "dft", "energy_above_hull_meV_per_atom": 0, "band_gap_eV": 1.44, "band_gap_with_spin_orbit_eV": 1.03, "magnetic_order": "antiferromagnetic"}, "notes_on_the_results": {"notes": ["HSE06 with spin–orbit coupling isn't set up here for magnets. The change that the coupling makes in r²SCAN would leave a gap of 2.27 eV, but what it does to this partly filled shell there needn't hold in HSE06.", "The remaining notes are on the crystal's structure and ground state.", "The crystal's relaxation began in space group Fmm2 with 8 atoms in the primitive cell, and ended within 0.03 Å of the higher symmetry of space group I4/mmm."]}, "run_times": {"this_property": ["HSE06 single point with band energies, 2 runs (16 atoms, 45 k-points, bands at 7 k-points, spin-polarised): 2.9 to 4.7 min each on 16 vCPUs.", "PBEsol+U single point, 2 runs (16 atoms, 3×3×3 k-mesh, spin-polarised): 14 to 16 s each on 4 vCPUs (Intel Xeon).", "PBEsol+U search for the lowest filling of the orbitals (16 atoms, 3×3×3 k-mesh, spin-polarised, light settings): 16 s on 4 vCPUs (Intel Xeon).", "Together these used 2.1 vCPU-hours."]}}